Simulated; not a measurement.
{"fragment": "SiHCl3", "formula": "SiHCl3", "face": "TiSi(210)", "about": "Part of a network of reactions for the thermal atomic layer deposition of TiSi on itself. The slab was cut from the crystal at rev-vdW-DF2's lattice (a = 6.520, b = 3.632, c = 4.994 Å), and is 8.2 Å thick, with its lowest 56% of atoms held and Si outermost. In rev-vdW-DF2 it had the lowest surface energy of 38 endings of 9 low-index faces that aren't polar, each in its smallest cell, at chemical potentials midway between those of the film's equilibria with its two neighbouring solids. In rev-vdW-DF2's tests of this slab with Cl, CO and an adatom, a finer k-mesh than the energies' moved an energy of adsorption by up to 0.005 eV (0.3%), a wider cell (where the site was the same) by 0.006 eV (0.4%), and more held layers by 0.03 eV (1.6%), where the percentages are of those energies' mean size.", "method": "Plane-wave PAW DFT. rev-vdW-DF2 made the structures and vibrations, from starts that learned potentials proposed, and r²SCAN+rVV10, optB88-vdW and RPBE are single points on those structures. optB88-vdW is close kin to rev-vdW-DF2, so their agreement shows little, and RPBE has no dispersion, so it binds large fragments too weakly. A star marks what is adsorbed. Each fragment is alone in its cell on a clean face, where a film that grows is crowded and rough. Energies are electronic, with no zero-point energy unless they say so. The slab is Ti32Si32, with its lowest 36 atoms held, in a cell of 0.97 nm² by 25 Å, with a dipole correction. Its k-mesh is 2×2 shifted for structures and 3×3 shifted for energies, which are extrapolated from a Gaussian smearing of 0.2 eV. Each energy had a search for lower electronic states. rev-vdW-DF2's also tested for a magnet, and the other methods have spin only where it found one. Free molecules and solids were relaxed in rev-vdW-DF2 too, in cells and meshes of their own, and each method has one cutoff for them and the slab. Atoms count as bonded within 1.22 times the sum of their covalent radii plus 0.1 Å, and hollows of different stacking aren't told apart. Wavenumbers are with the slab held still, so by the reduced mass the stretch of a bond to one of its atoms is too low, by up to about half where that atom is much the lighter.", "search": "The learned potential PET-MAD relaxed 112 starts, which were made by bringing the free molecule down onto the face, and as that could put its centre on the slab, 48 more that were docked. It then tried 64 changes to the lowest. Another learned potential relaxed 144 more starts. DFT relaxed 5 of the proposed structures.", "known_errors": ["Against 9 binding energies of H, O and small molecules on Ru, Rh and Ir, derived from measurements, the mean absolute error was 0.33 eV (29% of the mean size) in rev-vdW-DF2, 0.49 (43%) in r²SCAN+rVV10, 0.33 (29%) in optB88-vdW and 0.29 (25%) in RPBE. In rev-vdW-DF2, all of them were too strong. RPBE's error is mostly that of NH₃ and two alkanes, which it binds too weakly or not at all. In rev-vdW-DF2, 7 differences between them of over 0.2 eV (0.61 on average) were 25% off, and 100% had the right sign. So rev-vdW-DF2 missed our pass mark (0.2 eV and 25%, with differences under 50% off and 85% right in sign). Trends between faces are barely tested. No measured case had a halogen, a precursor or a large ligand, or was on Mo or a compound.", "A random 75 early fragments were searched again, about three times as hard and from another seed. In rev-vdW-DF2 that found a state over 0.1 eV lower (3% of a mean formation energy) in 6 of them, by at most 0.8 eV. The larger ones among them had had about 50 to 65 starts on PET-MAD, where later ones have 112."], "first_starts_that_became_something_else_on_PET-MAD": {"SiCl3* + H*": 9, "SiHCl2* + Cl*": 2}, "adsorption_energy_eV": {"reaction": "SiHCl3(g) → SiHCl3*", "rev-vdW-DF2": -1.45, "r²SCAN+rVV10": -1.39, "optB88-vdW": -1.4, "RPBE": -0.21, "range": "1.24 eV, 111% of their mean size (0.06 eV without RPBE)", "signs": "agree"}, "formation_energy_eV": {"reaction": "3 HCl(g) + SiH4(g) → SiHCl3* + 3 H2(g)", "rev-vdW-DF2": -3.87, "r²SCAN+rVV10": -3.93, "optB88-vdW": -3.9, "RPBE": -2.35, "range": "1.58 eV, 45% of their mean size (0.06 eV without RPBE)", "signs": "agree"}, "desorption": {"about": "Whole, by detailed balance with an ideal gas, assuming that every collision sticks with no barrier, on 15 sites a nm². It may react sooner. The adsorbate's atoms vibrate harmonically on a rigid slab, with imaginary modes and those under 50 cm⁻¹ raised to that, which understates the entropy of what is loosely bound.", "°C": [200, 300, 400], "rev-vdW-DF2_zero_point_change_on_adsorbing_eV": -0.03, "free_energy_of_adsorption_at_10_Pa_eV": {"rev-vdW-DF2": [-0.2, 0.06, 0.31], "r²SCAN+rVV10": [-0.14, 0.12, 0.37], "optB88-vdW": [-0.15, 0.11, 0.36]}, "log10_rate_constant_per_s": {"rev-vdW-DF2": [1.7, 4.3, 6.1], "r²SCAN+rVV10": [2.4, 4.8, 6.5], "optB88-vdW": [2.3, 4.8, 6.5], "range": [0.7, 0.5, 0.4]}, "unbound_at_this_structure_or_too_weakly_bound_for_a_rate_in": ["RPBE"]}, "in_rev-vdW-DF2": {"bonded": "Cl to 1 Ti (×2); Si to 1 Si and 2 Ti; H to 1 Ti", "bonds_to_the_slab_Å": {"Cl1–Ti(s)": [2.65], "Si2–Ti(s)": [2.5, 3.02], "Si2–Si(s)": [2.9], "H3–Ti(s)": [1.81], "Cl5–Ti(s)": [2.54]}, "own_bonds_Å": {"Cl1–Si2": 2.23, "Si2–H3": 1.67, "Si2–Cl4": 2.09, "Si2–Cl5": 2.26}, "bader_charge_e": -0.89, "bader_charges_e": {"Cl1": -0.71, "Si2": 1.76, "H3": -0.53, "Cl4": -0.72, "Cl5": -0.69}, "work_function_eV": {"clean": 4.59, "with_it": 5.02}, "d_band_centre_of_the_bonded_atoms_when_clean_eV": 1.03, "largest_move_of_a_slab_atom_Å": 0.18, "wavenumbers_cm-1": "52 62 75 113 150 154 181 183 229 321 347 426 495 1155 1474", "poses_and_their_eV_above_it_on_the_structures_mesh": [["Cl to 1 Ti (×2); Si to 1 Si and 2 Ti; H to 1 Ti", 0.0], ["Si to 1 Si and 2 Ti; H to 1 Ti; Cl to 1 Ti", 0.22]], "structure_Å": "Cl1 0.00 0.00 2.17; Si2 1.92 -0.98 1.58; H3 2.39 0.45 0.87; Cl4 3.12 -0.56 3.24; Cl5 1.42 -3.08 2.24; Ti(s) -0.51 0.99 -0.23; Ti(s) 2.38 -0.30 -0.78; Ti(s) 1.77 -3.37 -0.26; Si(s) 4.02 -2.17 -0.02"}, "doubts": ["Some of these results are doubtful; see the notes after them."], "notes_on_the_results": {"doubts": ["In DFT 3 of its 5 starts didn't stay whole, and the lowest of those became SiHCl2* + Cl*, so this minimum may be a high and short-lived one, whose energy is no guide to how strongly the face binds it."]}, "run_times": ["a search for a fragment's poses with the learned potential PET-MAD (69 atoms): 523 s on 16 vCPUs (Intel Xeon).", "relaxations with a learned potential, and not DFT (69 atoms): 13 s on one shared H100.", "rev-vdW-DF2 relaxation of a slab, 6 runs (64 to 69 atoms): 45 to 326 s each on 16 vCPUs (AMD EPYC, Intel Xeon).", "rev-vdW-DF2 single point on a slab, with a search for lower electronic states, 3 runs (64 to 69 atoms): 60 to 227 s each on 16 vCPUs (AMD EPYC, Intel Xeon).", "r²SCAN+rVV10 single point on a slab, with a search for lower electronic states, 2 runs (64 to 69 atoms): 346 to 436 s each on 16 vCPUs (Intel Xeon).", "optB88-vdW single point on a slab, with a search for lower electronic states, 2 runs (64 to 69 atoms): 72 to 99 s each on 16 vCPUs (Intel Xeon).", "RPBE single point on a slab, with a search for lower electronic states, 2 runs (64 to 69 atoms): 32 to 67 s each on 16 vCPUs (Intel Xeon).", "rev-vdW-DF2 force constants of an adsorbate by finite differences in the DFT code (69 atoms): 985 s on 16 vCPUs (Intel Xeon)."]}